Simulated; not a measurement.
{"formula": "K2SrFeO4", "space_group": "I-4", "property": "refractive index and optical absorption", "method": {"name": "r²SCAN+U by independent particles, moved to HSE06's gap, without excitons, local fields, phonons or spin–orbit coupling", "program": "dft", "known_error": "We have no test on magnets, and in our tests on 54 other crystals with direct gaps over 1.2 eV, it missed the refractive index measured below the gap by 3% on average."}, "notes": ["In a magnet one shift for all transitions is crude, and those within an ion's own shell, which colour many such crystals, are missing.", "The onsets share the error of HSE06's gap. In our tests on 44 magnetic insulators of 3d metals, HSE06 missed the measured gap, mostly an edge of absorption, by 0.7 eV on average, and was usually too wide.", "The remaining notes are on the crystal's structure and ground state.", "In our tests on oxides, the gap in r²SCAN with a U missed measured ones by 0.5 eV on average, and was about as often too wide as too narrow.", "r²SCAN+U can choose the wrong magnetic order, or give one to a crystal that really has none."], "structure": {"cell": {"a": 6.104, "c": 7.405}, "sites": [["K", "2a", 0, 0, 0], ["K", "2c", 0, 0.5, 0.25], ["Sr", "2b", 0, 0, 0.5], ["Fe", "2d", 0, 0.5, 0.75], ["O", "8g", 0.1774, 0.2909, 0.6603]], "relaxed_in": "r²SCAN+U (U = 2.5 eV on Fe)", "starting_structure": "a calculated one from the Alexandria database"}, "values": {"refractive_index_at_long_wavelengths": 1.83, "electronic_permittivity": 3.36, "refractive_index_at_589_nm": 1.91, "refractive_index_at_589_nm_by_polarisation": {"across c": 1.99, "along c": 1.73}, "birefringence_at_long_wavelengths": 0.21, "birefringence_at_589_nm": 0.263, "abbe_number": 12, "onset_of_direct_absorption_at_1_per_μm_eV": 3.11, "onset_above_band_gap_eV": 0.0, "onset_of_direct_absorption_at_10_per_μm_eV": 3.19, "direct_absorption_at_589_nm_per_μm": 0, "efficiency_of_an_ideal_solar_cell_0.5_μm_thick_by_direct_absorption_percent": 3.1}, "ground_state": {"method": "r²SCAN+U", "program": "dft", "energy_above_hull_meV_per_atom": 66, "magnetic_order": "antiferromagnetic"}, "notes_on_the_results": {"notes": ["Every transition is moved up by 1.27 eV, which makes the least direct gap 3.11 eV, as in HSE06. That is also its band gap.", "The transition across r²SCAN+U's least direct gap is weak: its Kane energy 2|p|²/m is 0.07 eV, as a mean over polarisations (0.10 across c and 0.00 along c). That is summed over the 2 transitions within about 0.03 eV of the lowest. The first transition at that point whose mean Kane energy is 1 eV or more lies 2.12 eV higher. But absorption is strong just above that gap, so the transition across the least direct gap doesn't describe the edge.", "Some polarisation reaches 1 per μm at 3.11 eV, and at 3.31 eV all of them do, a spread of 0.20 eV. By axis, it is first reached at 3.11 eV across c and 3.31 eV along c.", "Up to 10 eV, the mean ε₂, smoothed by 0.1 eV, has 7 peaks, of which the lowest in energy and the most prominent are 1.9 at 3.3 eV, 3.9 at 5.3 eV, 3.4 at 6.2 eV and 3.6 at 7.8 eV.", "Sunlight (AM1.5G) offers 1.3 mA/cm² above the band gap of 3.11 eV, of which a film 500 nm thick on a mirror, with no reflection at its front, absorbs 1.2. With only the radiative loss of a perfect absorber with that gap, a film's efficiency would be 3.1%."]}, "run_times": {"this_property": ["HSE06 single point with band energies (32 atoms, 16 k-points, bands at 2 k-points, spin-polarised): 52 s on 16 vCPUs (AMD EPYC).", "r²SCAN+U single point with independent-particle optics (32 atoms, 72 k-points, 36-point k-mesh for the optics, 287 bands, k·p interpolation between the k-points, spin-polarised): 3.4 min on 16 vCPUs (Intel Xeon).", "r²SCAN+U single point with independent-particle optics (32 atoms, 72 k-points, 1 k-point for the optics, 89 empty bands, spin-polarised): 97 s on 16 vCPUs (Intel Xeon).", "Together these used 93 vCPU-minutes."]}}